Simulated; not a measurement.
{"material": "amorphous Zr₆₇Si₃₃ oxide", "nominal_atomic_percent": {"O": 66.67, "Si": 11.0, "Zr": 22.33}, "how_its_cells_were_made": "The learned potential PET-MAD-S 1.6 cooled 6 melts of about 100 atoms (starting temperature 3700 to 4200 K) at 80 to 93 K/ps, with its pressure corrected to DFT's, to 45% of their starting temperature, and then to 300 K in a few ps. VASP, in r²SCAN+rVV10 without spin, then relaxed each glass's atoms and volume at 0 K. Springs kept the hot anions from pairing. So fast a quench leaves more disorder than a real glass has, and the composition may really crystallise or unmix.", "cell": "Number 4 of 6. One cell's values scatter about the glass's.", "atoms_in_the_cell": {"O": 66, "Si": 11, "Zr": 22}, "structure": {"method": "A learned potential's quench, last relaxed in r²SCAN+rVV10 by our DFT code.", "cubic_cell_side_angstrom": 10.792, "positions_angstrom": {"O": [[7.44, 7.0, 3.29], [5.0, 0.01, 9.47], [3.2, 0.58, 6.86], [5.29, 7.38, 0.98], [7.51, 10.22, 9.99], [3.18, 3.24, 7.68], [7.78, 7.55, 9.5], [2.23, 9.7, 2.73], [1.94, 3.28, 2.07], [10.46, 10.19, 0.36], [5.34, 8.16, 9.05], [5.33, 8.13, 6.27], [10.18, 10.26, 5.79], [8.97, 3.52, 2.12], [1.38, 5.09, 8.25], [6.09, 10.54, 1.93], [8.77, 1.42, 8.9], [8.23, 3.63, 10.2], [8.04, 9.25, 1.26], [0.35, 1.47, 1.96], [8.02, 4.45, 6.03], [3.64, 0.93, 1.28], [1.75, 0.71, 4.6], [9.7, 2.41, 4.72], [0.53, 8.22, 6.78], [10.07, 3.42, 8.06], [3.51, 2.61, 3.87], [1.06, 2.24, 6.93], [9.21, 5.76, 8.05], [2.86, 3.48, 10.38], [10.08, 10.22, 3.09], [9.76, 7.49, 1.18], [6.58, 5.61, 8.02], [8.58, 0.9, 1.4], [0.12, 7.54, 9.76], [6.34, 10.25, 7.25], [1.65, 7.29, 1.24], [6.52, 4.09, 3.16], [10.58, 7.74, 3.97], [9.17, 9.24, 8.09], [5.59, 2.55, 8.75], [4.47, 5.34, 4.19], [7.6, 1.56, 6.3], [6.82, 5.33, 0.92], [3.51, 9.13, 0.04], [0.39, 5.14, 3.13], [3.88, 5.82, 6.87], [1.64, 3.84, 5.12], [0.24, 5.26, 0.29], [2.89, 8.92, 5.4], [10.65, 5.7, 5.73], [5.04, 3.37, 0.76], [6.54, 1.45, 0.17], [2.05, 6.48, 4.38], [10.73, 2.7, 10.33], [2.48, 1.16, 9.32], [5.04, 10.75, 4.4], [7.86, 7.17, 6.38], [4.56, 5.3, 9.81], [0.77, 10.49, 8.02], [5.14, 3.25, 6.0], [3.64, 5.38, 1.62], [7.08, 1.48, 3.71], [4.51, 7.71, 3.37], [3.19, 9.43, 8.28], [7.59, 9.84, 4.07]], "Si": [[2.33, 0.05, 8.17], [4.31, 9.33, 9.49], [0.42, 6.27, 4.3], [6.37, 0.0, 3.48], [7.93, 5.7, 7.07], [7.28, 0.0, 0.77], [9.36, 2.82, 9.4], [10.51, 9.55, 7.22], [10.09, 0.28, 1.66], [0.32, 6.84, 0.48], [3.93, 4.48, 0.3]], "Zr": [[10.55, 3.58, 6.03], [1.42, 3.16, 8.79], [5.79, 6.1, 2.66], [6.21, 6.53, 10.24], [10.78, 3.67, 1.49], [4.31, 1.72, 10.44], [4.54, 9.94, 6.12], [1.2, 9.59, 4.41], [9.2, 8.87, 10.3], [8.75, 0.7, 4.98], [0.18, 6.53, 7.89], [6.87, 1.01, 8.6], [8.79, 8.32, 2.91], [6.77, 3.2, 4.93], [2.88, 2.38, 5.84], [4.82, 4.36, 7.78], [7.25, 3.31, 1.19], [6.99, 8.38, 7.69], [2.69, 4.54, 3.43], [2.36, 1.32, 2.68], [3.88, 6.98, 5.29], [3.35, 8.19, 1.74]]}}, "density": {"method": "The volume that VASP's r²SCAN+rVV10 gave after the learned potential's quench.", "known_error": "It was 4% from the measured density (root mean square) in 45 oxide glasses and dense films.", "g_per_cm3": 4.45}, "thermal_conductivity": {"method": "Calculated by the harmonic theory of Allen and Feldman, in r²SCAN+rVV10 without spin, by our plane-wave PAW DFT code. That relaxed the cell's atoms again at its volume, to 0.003 eV/Å, and found its force constants by perturbation theory, at 500 eV and Γ. They were interpolated to 4×4×4 wavevectors, with the long-ranged forces of the Born charges. A mode's diffusivity sums its couplings to the others by the heat flux, and we gave that sum's delta function a Gaussian's standard deviation of 1.3 meV, which is four spacings of the lower half of the modes. The modes have Bose–Einstein statistics, and the structure is frozen at every temperature. Anharmonicity, the long free paths of sound waves, any electrons' heat and a film's interfaces are left out.", "known_error": "It usually reads low, and it failed its check on films. For about 55 bulk oxide glasses at room temperature, it gave a median 0.8 of the measured value, and 0.65 to 1.1 for eight in ten. About a quarter of those were measured as diffusivities, which we multiplied by our own heat capacities. For 19 oxide and nitride films the median was 0.8 too, but that range was 0.5 to 1.6, and it predicted the changes between one laboratory's films no better than assuming none. In–Zn and In–Ga–Zn oxides read 0.45 to 0.75, and no oxide of Hf or Zr could be checked. Other temperatures are nearly unchecked, and the cold values can be much lower still, as Si₃N₄'s was at 100 K.", "at_300_k_w_per_m_k": 0.812, "along_x_y_and_z_at_300_k_w_per_m_k": [0.785, 0.831, 0.819], "by_temperature_w_per_m_k": {"100 K": 0.41, "150 K": 0.566, "200 K": 0.676, "250 K": 0.754, "300 K": 0.812, "400 K": 0.886, "500 K": 0.93, "600 K": 0.957}}, "dielectric_response": {"method": "Perturbation theory in r²SCAN+rVV10 by our DFT code, on a shifted 2×2×2 mesh, with the ions' part from the harmonic modes at Γ. One soft mode can dominate that part in a cell.", "known_error": "These weren't themselves checked against measurements. In 356 oxide cells both constants were a median 2% above those of a method in VASP, whose static constant erred by about 25% against measured oxides. That one was 1.6 to 1.8 times too high for five of nine films with much La or Zr, and only 0.4 to 0.6 of the four highest measured constants, those of Nb₂O₅, SrTa₂O₆, LaLuO₃ and a bismuth borate.", "electronic_dielectric_constant": 3.8, "static_dielectric_constant": 17.0, "mean_born_charges_e": {"O": -2.24, "Si": 3.54, "Zr": 4.96}}, "run_times": ["r²SCAN+rVV10 relaxation, perturbation theory with a field and Allen–Feldman sums in our DFT code (99 atoms): 435 s on 16 vCPUs (AMD EPYC)."]}